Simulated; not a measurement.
{"formula": "PtSbS", "space_group": "P2_13", "property": "band gap", "method": {"name": "HSE06, without phonons or spin–orbit coupling, but for the values that name the coupling", "program": "dft", "known_error": "In our tests HSE06 closed several narrow gaps, of up to 0.3 eV, and an optical one of 0.75 eV. A zero can also be false where the real crystal has a lower symmetry."}, "notes": ["The calculation keeps the crystal's symmetry, so it could miss a gap that needs orbitals or charges to order, or atoms to pair."], "values": {"band_gap_eV": 0.0, "band_gap_with_spin_orbit_eV": 0.0}, "measured": ["Measured: band gap 0 eV (a metal, no gap)."], "structure": {"cell": {"a": 6.245}, "sites": [["Pt", "4a", 0.2571, 0.2571, 0.2571], ["Sb", "4a", 0.6286, 0.6286, 0.6286], ["S", "4a", 0.862, 0.862, 0.862]], "relaxed_in": "r²SCAN", "starting_structure": "a calculated one from the Materials Project"}, "ground_state": {"method": "r²SCAN", "program": "dft", "energy_above_hull_meV_per_atom": 29, "band_gap_eV": 0.0, "band_gap_with_spin_orbit_eV": 0.0, "magnetic_order": "none"}, "notes_on_the_results": {"notes": ["When HSE06 is made self-consistent with spin–orbit coupling, there is still no gap."]}, "run_times": {"this_property": ["HSE06 single point with band energies (12 atoms, 54 k-points, bands at 1 k-point): 40 s on 16 vCPUs (AMD EPYC).", "HSE06 single point (12 atoms, 54 k-points): 27 s on 16 vCPUs (AMD EPYC).", "r²SCAN+SOC single point with band energies (12 atoms, 108 k-points, with a search for the band edges over many further k-points): 3.9 min on 16 vCPUs (AMD EPYC).", "HSE06+SOC single point with band energies (12 atoms, 54 k-points, bands at 2 k-points): 3.1 min on 32 vCPUs (AMD EPYC).", "Together these used 3.0 vCPU-hours."]}}